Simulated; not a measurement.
{"title": "Diffusion of Cd through V₂AlC, by Al vacancies", "series": ["Cd in conducting carbides, on a metal's site", "Guests in V₂AlC, on the Al site"], "method": "Plane-wave PAW DFT in our DFT code, in a neutral periodic cell of the ideal crystal, of fixed size, at 0 K, with no zero-point energy or spin–orbit coupling. The learned potential PET-OMat-S 1.0 proposed starting structures, and gives none of the values. r²SCAN relaxed them with quicker settings: a 2×2×2 k-mesh, a smearing of 0.2 eV, coarser grids, larger cores for a host's late metals, and plane waves that fade out around 390 eV. r²SCAN's energies are single points at those structures, on a 6×6×5 mesh (interpolated from a coarser one) with that cutoff at 390 eV and a search for lower electronic and magnetic states, and are extrapolated from a smearing of 0.1 eV to none. PBEsol, RPBE and optB86b-vdW gave single points on the coarse mesh, with spin only where r²SCAN has moments and with those structures stretched to each one's own lattice, and take r²SCAN's correction for the mesh.", "search": "The potential found 8 forms and tried 36 paths between them. r²SCAN then made 8 relaxations, screened the saddles that could matter by single points, and made 4 climbing-image elastic bands, from bent starts. No saddle's vibrations were calculated. The search allows one vacancy, within 5.7 Å of the guest, and at most one host atom on a wrong site, so it leaves out clusters of vacancies. This is diffusion through the perfect lattice, while in a real film grain boundaries are often much faster.", "definitions": "The migration barrier is the highest saddle of the lowest path found on which the guest can travel without end, over the defect's lowest form. The pair has to travel as a whole, so the vacancy must also get round the guest, or leave it and come back. A binding energy is positive where the two attract. The activation energies are the highest saddle over the lone guest on its site, with and without the cost of making the vacancy, and hold at low temperature while few guests are paired. But where a vacancy costs less than the binding energy, most guests on these sites are paired in equilibrium, so the one with equilibrium vacancies counts from the pair, and equals the migration barrier. Clusters aren't allowed for. A guest that prefers another sort of site has to pay that difference too. A removed host atom joins its own pure element (body-centred cubic V; face-centred cubic Al; diamond), so energies for different sites aren't for one equilibrium. A relaxation volume is by how much the defect would swell the crystal at a fixed shape (which the bulk modulus also assumes), and directions are on the conventional cell's three axes.", "known_errors": "Against measurements, the main method's activation energies with equilibrium vacancies, taken at a pure element's chemical potential or midway between the two and not at these records' narrower limits, were 51% off on average (2.25 eV, and at worst 101% too high, for Mo in MoSi₂) for 10 cases in TiC, ZrC, NbC, NiAl, MoSi₂, TiSi₂, CoSi₂ and TiN, and 9 were too high. That misses our mark for the values. The other functionals erred alike. The cell's size and the search's limits explain a part. The rest, which wasn't tested, is probably that real samples are off stoichiometry, and diffuse by clusters of defects or along boundaries. So diffusion in a real film may be many decades faster. The barrier wasn't checked apart from the other terms. In tests, a final mesh 1.6 times as dense moved 9 barriers by 0.01 eV on average (0.4% of their size, and 0.03 eV at most), and 21 vacancies' formation energies by 0.03 eV on average (1.4% of their size, and 0.13 eV at most). Cells of twice the size moved 14 barriers by 0.09 eV on average (3.0% of their size, and 0.39 eV at most), and 12 vacancies' formation energies by 0.07 eV on average (2.3% of their size, and 0.29 eV at most). VASP in our DFT code's place moved 7 barriers by 0.01 eV on average (0.3% of their size, and 0.02 eV at most), and 4 vacancies' formation energies by 0.01 eV on average (0.3% of their size, and 0.02 eV at most). The search can miss a lower path or form. Of 53 routes that a test searched again, twice as hard and with other potentials, 4 ended with a saddle or a resting form over 0.1 eV lower, and 2 with one that much higher, by up to 23% of the barrier. Binding energies are less sure in proportion. The denser mesh moved 7 of them by 0.03 eV on average (9% of their size, and 0.06 eV at most), and the larger cells moved 10 by 0.04 eV (10%, and 0.14 eV at most).", "host": {"name": "V₂AlC", "structure": "layered MAX phase", "space_group": "P6_3/mmc (194)", "r²SCAN lattice constants, Å": [2.886, 2.886, 13.119], "r²SCAN bulk modulus, GPa": 185, "supercell": "128 sites, at least 11.54 Å from their images", "formation energy, eV per atom": {"r²SCAN": -0.62, "PBEsol": -0.58, "RPBE": -0.56, "optB86b-vdW": -0.57}}, "values": {"migration barrier, eV": {"r²SCAN": 0.83, "PBEsol": 0.78, "RPBE": 0.74, "optB86b-vdW": 0.74}, "vacancy's formation energy, eV": {"against pure Al": {"r²SCAN": 2.98, "PBEsol": 2.94, "RPBE": 2.66, "optB86b-vdW": 2.86}}, "activation energy with equilibrium vacancies, eV": {"against pure Al": {"r²SCAN": 3.79, "PBEsol": 3.71, "RPBE": 3.36, "optB86b-vdW": 3.59}}, "binding energy of the lowest pair, eV": {"r²SCAN": 0.02, "PBEsol": 0.02, "RPBE": 0.04, "optB86b-vdW": 0.01}, "activation energy at a fixed concentration of vacancies, eV": {"r²SCAN": 0.81, "PBEsol": 0.77, "RPBE": 0.7, "optB86b-vdW": 0.73}, "r²SCAN binding energy of a pair 5.0 Å apart, eV": -0.03, "the path's highest hop that moves the guest": {"in which": "the guest moves 2.64 Å", "its top over the lowest pair, eV": {"r²SCAN": 0.64, "PBEsol": 0.65, "RPBE": 0.58, "optB86b-vdW": 0.61}}, "directions": "That barrier is for travel within the (0 0 1) plane or any equivalent. No way in all three dimensions was established. A vacancy that goes further than 5.7 Å from the guest wasn't tried, and might open more directions at that barrier.", "agreement": "r²SCAN, PBEsol, RPBE and optB86b-vdW put the migration barrier from 0.74 to 0.83 eV, a spread of 11% of r²SCAN's value."}, "rates": {"about": "Each is log₁₀ of a rate in s⁻¹, as ν exp(−E/kT) with that functional's energy. ν is 4.4 THz, the frequency in a sine-shaped well of the limiting hop's r²SCAN height, length and mass. That leaves out the entropy and the number of equivalent hops, which can add two or more decades, and an error of 0.1 eV is 0.75 decades at 400 °C.", "one pair's passages over the highest saddle": {"100 °C": {"r²SCAN": 1.5, "PBEsol": 2.1, "RPBE": 2.7, "optB86b-vdW": 2.6}, "400 °C": {"r²SCAN": 6.4, "PBEsol": 6.8, "RPBE": 7.1, "optB86b-vdW": 7.1}, "800 °C": {"r²SCAN": 8.8, "PBEsol": 9.0, "RPBE": 9.2, "optB86b-vdW": 9.2}}}, "the lowest form, in r²SCAN": {"form": "The guest is on a site of Al, 0.12 Å from its centre. Empty site: Al (2.8 Å from the guest).", "guest's nearest atoms' distances, Å": {"V": [2.73, 2.73, 2.77, 2.77, 2.83, 2.83], "Al": [2.82, 2.82, 2.94, 2.95, 3.01]}, "guest's moment, μB": 0.0, "relaxation volume, Å³": 4.5, "atoms around the guest (x y z from it, Å)": "V 1.34 0.85 2.22; V 1.34 0.85 -2.22; V -0.13 -1.69 2.19; V -0.13 -1.69 -2.19; Al 1.36 2.46 0.00; Al 1.36 -2.47 0.00; V -1.59 0.84 -2.19; V -1.59 0.84 2.19; Al -1.56 -2.50 0.00; Al -1.57 2.50 0.00; Al -3.01 0.00 0.00"}, "the highest saddle, in r²SCAN": {"on a hop in which": "an atom of Al moves 2.74 Å", "that atom's nearest atoms' distances, Å": {"Al": [2.49, 2.69], "V": [2.52, 2.53, 2.91, 2.91, 2.91, 2.91]}, "guest's nearest atoms' distances, Å": {"V": [2.73, 2.73, 2.77, 2.77, 2.83, 2.83], "Al": [2.83, 2.85, 2.93, 2.94, 2.95]}, "guest's moment, μB": 0.0, "relaxation volume, Å³": 6.4, "atoms around the guest (x y z from it, Å)": "V 1.41 0.75 2.21; V 1.41 0.75 -2.21; V -1.52 0.74 2.20; V -1.52 0.74 -2.20; Al 2.83 -0.06 0.00; V -0.04 -1.78 2.19; V -0.04 -1.78 -2.20; Al -1.44 2.46 0.00; Al -1.45 -2.54 0.00; Al -2.94 -0.09 0.00; Al 1.40 -2.60 0.00"}, "path": {"about": "Energies here are r²SCAN's with the quicker settings, over form A, which is the lowest with the final ones. These hops can be repeated without end, and each round advances the guest by 2.5 Å along [2 1 0] on average.", "forms": {"A": {"energy, eV": 0.0, "form": "The guest is on a site of Al, 0.12 Å from its centre. Empty site: Al (2.8 Å from the guest)."}, "B": {"energy, eV": 0.07, "form": "The guest is on a site of Al, 0.01 Å from its centre. Empty site: Al (5.0 Å from the guest)."}}, "hops": [{"from": "A", "to": "B", "in which": "an atom of Al moves 2.74 Å", "top, eV": 0.83}, {"from": "B", "to": "A", "in which": "an atom of Al moves 2.74 Å", "top, eV": 0.83}, {"from": "A", "to": "A", "in which": "an atom of Al moves 2.78 Å", "top, eV": 0.81}, {"from": "A", "to": "A", "in which": "the guest moves 2.64 Å", "top, eV": 0.65}]}, "run_times": ["r²SCAN relaxation of the perfect supercell, in our DFT code (128 atoms): 65 s on 16 vCPUs (AMD EPYC).", "r²SCAN single points at the full cutoff, on the fine mesh with a search for lower electronic states, and on the coarse mesh, in our DFT code, 2 runs (127 to 128 atoms): 809 to 1,558 s each on 16 vCPUs (AMD EPYC).", "single points in PBEsol, RPBE, optB86b-vdW, in our DFT code, 2 runs (127 to 128 atoms): 161 to 207 s each on 8 vCPUs (AMD EPYC).", "relaxations of a reference crystal or molecule in each functional, in our DFT code, 10 runs (1 to 8 atoms): 4 to 51 s each on 8 vCPUs (AMD EPYC, AMD EPYC 9755, Intel Xeon, Intel Xeon 6975P-C).", "a search for forms and paths with the learned potential PET-OMat-S 1.0, which only proposes structures (127 atoms): 360 s on 8 vCPUs (AMD EPYC).", "a stretch of the search for the lowest path, which is many r²SCAN relaxations and elastic bands, in our DFT code (127 atoms): 81 s on one H100.", "r²SCAN single points at the full cutoff, on the fine mesh with a search for lower electronic states, and on the coarse mesh, in our DFT code, 6 runs (127 to 128 atoms): 33 to 48 s each on one H100.", "single points in PBEsol, RPBE, optB86b-vdW, in our DFT code, 2 runs (127 to 128 atoms): 15 to 33 s each on one H100.", "a search for single sites' forms with the learned potential PET-OMat-S 1.0, which only proposes structures, 2 runs (127 to 128 atoms): 51 to 288 s each on 4 vCPUs (AMD EPYC).", "r²SCAN relaxations of one site, in our DFT code, 2 runs (127 to 128 atoms): 117 to 174 s each on 8 vCPUs (AMD EPYC, AMD EPYC 9755)."]}